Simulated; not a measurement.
{"material": "amorphous Al₀.₇Ta₀.₃O₁.₈ on monolayer MoTe₂", "family": "amorphous insulators on monolayer channels", "design": {"channel": "MoTe2", "host": "Al", "guest": "Ta", "share": 0.3, "nitrogen": 0}, "what": "one cell of amorphous Al₀.₇Ta₀.₃O₁.₈", "formula": "Al28Ta12O72", "method": "Quenched from the melt with the learned potential PET-MAD, which also gave the vibrations, and relaxed with its cell in r²SCAN (our DFT code). The gap with vibrations is from one snapshot, so its difference from the gap at rest is noisy. A gap is at Γ. It passes over one filled level for every 20 anions, and up to as many empty ones that are spread over fewer than ten atoms. The number of empty levels that are passed over is 1 in r²SCAN, 1 in HSE06, and in dielectric-dependent PBE0 1 at rest and 2 in the snapshot. So those four gaps may not all end on the same level. With 1 empty level passed over in each, and the same filled ones, the gaps would be 4.44, 5.59, 7.15 and 6.58 eV. Our DFT code is version 0.2.0, and VASP is version 6.6.1, in our patched build r10. PET-MAD gives forces in two ways, as the gradient of its energy and by a quicker direct prediction, which needn't agree with it. This cell was quenched with the gradient, and the glasses in the method's own check against measurements with the direct forces. The optical permittivity is from r²SCAN in VASP.", "check_against_measurements": {"summary": "This method failed its check, against 20 barriers for holes by photoemission on MoS₂ and WS₂ of one or more layers. A change of insulator was 1.31 eV off (root mean square), where 0.5 was allowed and predicting no change gives 1.28. The values were 1.0 eV off, and the worst, one each of TiO₂ and ZnO, 2.5 eV. Three changes of channel on silica were 0.95 eV off, against 0.57. Six conduction edges by internal photoemission were from 0.4 eV too low to 1.4 eV too high. These figures are from before hydrogen was tethered to the anions in the melt. The channel's gap, which the barrier for electrons subtracts, is unchecked, as are the density, the permittivity and the bonds.", "properties": {}}, "caveats": ["By our own rule, a cell is partly crystallised if its cations' strongest Bragg peak is over half a perfect crystal's. Glassy ones have 0.15 to 0.4 of it, and some lie between.", "The hybrid's gaps of these glasses can miss those of real films by about 2 eV either way. Silica's is 9.9 eV against a measured 8.9 (Afanas'ev and Stesmans, 2000)."], "quench_ps": 13.8, "partly_crystallised": false, "density_g_cm3": 4.517, "optical_permittivity_zz": 3.037, "gap_ev": {"r2scan": 4.438, "hse06": 5.591, "dielectric_dependent_pbe0": 7.149, "dielectric_dependent_pbe0_with_vibrations": 6.743}, "cations": {"Al": {"anions_around": 4.321, "median_bond_angstrom": 1.783}, "Ta": {"anions_around": 5.583, "median_bond_angstrom": 1.976}}, "largest_force_left_ev_angstrom": 0.028, "structure_from_learned_potential": {"lattice_angstrom": [[11.461, 0.0, 0.0], [0.0, 11.461, 0.0], [0.0, 0.0, 11.461]], "sites_fractional": [["Ta", 0.985, 0.4207, 0.0914], ["Al", 0.8958, 0.7011, 0.7655], ["O", 0.8244, 0.178, 0.9928], ["Al", 0.5505, 0.7721, 0.0865], ["O", 0.4853, 0.5141, 0.8396], ["O", 0.0782, 0.1651, 0.5439], ["Ta", 0.0094, 0.0695, 0.4114], ["Ta", 0.8281, 0.1619, 0.166], ["Ta", 0.0016, 0.222, 0.6853], ["O", 0.0783, 0.8306, 0.1163], ["Al", 0.9945, 0.7878, 0.2572], ["O", 0.6721, 0.82, 0.006], ["O", 0.3575, 0.7689, 0.7973], ["O", 0.3506, 0.8089, 0.3345], ["O", 0.3452, 0.9483, 0.9252], ["O", 0.5597, 0.6303, 0.1428], ["O", 0.1014, 0.3211, 0.0544], ["O", 0.4733, 0.0675, 0.7627], ["O", 0.3064, 0.5514, 0.199], ["Ta", 0.3308, 0.3308, 0.5131], ["O", 0.7358, 0.0044, 0.1632], ["O", 0.2161, 0.7356, 0.5269], ["O", 0.0539, 0.6533, 0.7254], ["Ta", 0.1081, 0.9982, 0.1584], ["O", 0.8649, 0.7833, 0.1815], ["Al", 0.1569, 0.5755, 0.2011], ["O", 0.9246, 0.7227, 0.9127], ["O", 0.4745, 0.7199, 0.5414], ["O", 0.0631, 0.5464, 0.4979], ["O", 0.1802, 0.8687, 0.7338], ["O", 0.9525, 0.0562, 0.1405], ["Al", 0.1016, 0.6871, 0.448], ["Ta", 0.8065, 0.279, 0.4702], ["Al", 0.3773, 0.1862, 0.7248], ["O", 0.4918, 0.38, 0.1474], ["O", 0.1118, 0.6861, 0.2936], ["Al", 0.3536, 0.0645, 0.0261], ["Al", 0.5625, 0.2593, 0.0873], ["O", 0.7337, 0.7452, 0.7698], ["Al", 0.606, 0.0157, 0.7038], ["Al", 0.1973, 0.7117, 0.7569], ["Ta", 0.4654, 0.523, 0.2175], ["O", 0.3588, 0.923, 0.5738], ["O", 0.6604, 0.2467, 0.3993], ["O", 0.278, 0.3145, 0.6796], ["O", 0.8766, 0.3269, 0.1708], ["Al", 0.0471, 0.7242, 0.9992], ["O", 0.0308, 0.9497, 0.5366], ["O", 0.412, 0.4627, 0.5757], ["Al", 0.7411, 0.86, 0.8703], ["Al", 0.0624, 0.4254, 0.3999], ["O", 0.7289, 0.0043, 0.7956], ["O", 0.1808, 0.7279, 0.9218], ["O", 0.8636, 0.2176, 0.7922], ["Al", 0.3153, 0.7978, 0.9443], ["Al", 0.5726, 0.3887, 0.8483], ["O", 0.0601, 0.5839, 0.0765], ["Al", 0.1579, 0.0874, 0.8591], ["Al", 0.6149, 0.7484, 0.6461], ["O", 0.0104, 0.046, 0.7782], ["Al", 0.3501, 0.7963, 0.4843], ["O", 0.4325, 0.2929, 0.391], ["O", 0.9228, 0.8356, 0.6805], ["O", 0.7141, 0.414, 0.796], ["O", 0.1233, 0.0316, 0.9972], ["O", 0.3998, 0.1789, 0.5659], ["O", 0.105, 0.2336, 0.8269], ["O", 0.072, 0.4572, 0.2514], ["O", 0.1177, 0.1151, 0.2928], ["O", 0.2647, 0.5785, 0.7151], ["Al", 0.011, 0.5322, 0.6429], ["Al", 0.8559, 0.0734, 0.8707], ["O", 0.8693, 0.1732, 0.5753], ["O", 0.738, 0.3882, 0.5645], ["O", 0.7176, 0.8052, 0.5424], ["O", 0.5277, 0.8975, 0.1744], ["O", 0.2893, 0.9895, 0.1534], ["Al", 0.1935, 0.2996, 0.9365], ["O", 0.6371, 0.3117, 0.9649], ["Al", 0.735, 0.4962, 0.669], ["Al", 0.5854, 0.0423, 0.1878], ["O", 0.6631, 0.1969, 0.1832], ["Al", 0.3775, 0.8695, 0.2045], ["O", 0.2614, 0.0755, 0.7437], ["Al", 0.0501, 0.9265, 0.6856], ["O", 0.5451, 0.873, 0.7133], ["O", 0.9235, 0.3746, 0.4172], ["O", 0.3907, 0.7696, 0.0728], ["O", 0.8934, 0.4184, 0.9581], ["Al", 0.7996, 0.883, 0.0913], ["O", 0.5115, 0.5339, 0.3717], ["O", 0.8647, 0.5751, 0.6727], ["Ta", 0.3642, 0.9282, 0.733], ["O", 0.2631, 0.4259, 0.9013], ["O", 0.8847, 0.1668, 0.3336], ["O", 0.4666, 0.3027, 0.7806], ["O", 0.0468, 0.9239, 0.3105], ["Ta", 0.5324, 0.1588, 0.4488], ["O", 0.0117, 0.38, 0.6646], ["O", 0.8507, 0.9786, 0.4219], ["Al", 0.792, 0.3144, 0.9001], ["O", 0.8525, 0.9383, 0.9539], ["O", 0.1942, 0.3593, 0.436], ["Al", 0.5067, 0.5735, 0.5202], ["O", 0.9524, 0.7442, 0.4236], ["O", 0.4891, 0.1199, 0.0791], ["O", 0.6222, 0.5888, 0.6236], ["Ta", 0.3493, 0.455, 0.7674], ["O", 0.284, 0.1782, 0.9506], ["O", 0.6158, 0.082, 0.5677], ["Ta", 0.8685, 0.8518, 0.5157], ["O", 0.5172, 0.0586, 0.3272]]}, "structure_after_r2scan": {"lattice_angstrom": [[11.292, -0.107, -0.183], [-0.107, 11.708, -0.142], [-0.183, -0.142, 11.348]], "sites_fractional": [["Ta", 0.9909, 0.42, 0.0931], ["Al", 0.8933, 0.706, 0.7635], ["O", 0.8288, 0.1745, 0.9903], ["Al", 0.5553, 0.7715, 0.0892], ["O", 0.4891, 0.5089, 0.8414], ["O", 0.0746, 0.1662, 0.5471], ["Ta", 0.0115, 0.0674, 0.4109], ["Ta", 0.8364, 0.1597, 0.1632], ["Ta", 0.0013, 0.229, 0.6878], ["O", 0.0829, 0.8262, 0.1181], ["Al", 0.9964, 0.7878, 0.2582], ["O", 0.6687, 0.8232, 0.001], ["O", 0.3585, 0.7718, 0.7899], ["O", 0.3494, 0.8086, 0.3353], ["O", 0.3511, 0.9473, 0.9247], ["O", 0.5622, 0.6324, 0.1448], ["O", 0.111, 0.3242, 0.0637], ["O", 0.4713, 0.0697, 0.7572], ["O", 0.31, 0.5514, 0.2004], ["Ta", 0.3237, 0.329, 0.5107], ["O", 0.74, 0.0068, 0.1579], ["O", 0.2178, 0.7318, 0.5387], ["O", 0.0518, 0.6631, 0.7148], ["Ta", 0.1141, 0.9918, 0.1615], ["O", 0.8622, 0.7895, 0.1825], ["Al", 0.1602, 0.5817, 0.2057], ["O", 0.9276, 0.7197, 0.9123], ["O", 0.4723, 0.7168, 0.5422], ["O", 0.0582, 0.5469, 0.5005], ["O", 0.1802, 0.8719, 0.7345], ["O", 0.957, 0.0499, 0.1415], ["Al", 0.0962, 0.6857, 0.4562], ["Ta", 0.801, 0.2832, 0.4681], ["Al", 0.3725, 0.1852, 0.7209], ["O", 0.4984, 0.3789, 0.1449], ["O", 0.1126, 0.6883, 0.3008], ["Al", 0.3533, 0.0612, 0.0291], ["Al", 0.5673, 0.2568, 0.0885], ["O", 0.7321, 0.7498, 0.7666], ["Al", 0.602, 0.0167, 0.6972], ["Al", 0.2008, 0.7142, 0.7445], ["Ta", 0.4707, 0.5214, 0.2145], ["O", 0.3566, 0.9237, 0.571], ["O", 0.653, 0.2404, 0.3968], ["O", 0.2714, 0.3126, 0.6776], ["O", 0.8861, 0.3219, 0.1692], ["Al", 0.0546, 0.7189, 0.9964], ["O", 0.0292, 0.9529, 0.5396], ["O", 0.4059, 0.4622, 0.5751], ["Al", 0.7295, 0.8677, 0.8633], ["Al", 0.055, 0.429, 0.3998], ["O", 0.7285, 0.0083, 0.7891], ["O", 0.1843, 0.7284, 0.9158], ["O", 0.8654, 0.2168, 0.7924], ["Al", 0.3196, 0.7993, 0.94], ["Al", 0.5732, 0.3847, 0.8508], ["O", 0.0662, 0.5843, 0.0754], ["Al", 0.156, 0.0913, 0.8643], ["Al", 0.6137, 0.7494, 0.6443], ["O", 0.0082, 0.048, 0.782], ["Al", 0.3492, 0.7947, 0.4857], ["O", 0.4248, 0.2906, 0.3892], ["O", 0.9194, 0.8386, 0.6794], ["O", 0.7132, 0.4068, 0.794], ["O", 0.1289, 0.0272, 0.9995], ["O", 0.3906, 0.1789, 0.5618], ["O", 0.1068, 0.2351, 0.8336], ["O", 0.0715, 0.4672, 0.2546], ["O", 0.1267, 0.1082, 0.2968], ["O", 0.2584, 0.5732, 0.7236], ["Al", 0.0075, 0.5336, 0.6463], ["Al", 0.8596, 0.0722, 0.8674], ["O", 0.8621, 0.1848, 0.5775], ["O", 0.7299, 0.3911, 0.5602], ["O", 0.7133, 0.8061, 0.5373], ["O", 0.5375, 0.8947, 0.1812], ["O", 0.297, 0.9862, 0.1568], ["Al", 0.201, 0.2987, 0.9465], ["O", 0.6414, 0.3076, 0.9657], ["Al", 0.7293, 0.494, 0.6715], ["Al", 0.5901, 0.0421, 0.1863], ["O", 0.6711, 0.1955, 0.1844], ["Al", 0.3848, 0.8694, 0.2084], ["O", 0.2569, 0.0765, 0.7464], ["Al", 0.0477, 0.9299, 0.6894], ["O", 0.5465, 0.8752, 0.7146], ["O", 0.9131, 0.3811, 0.4114], ["O", 0.3939, 0.7716, 0.0724], ["O", 0.8987, 0.4132, 0.9558], ["Al", 0.8035, 0.8862, 0.0868], ["O", 0.5133, 0.532, 0.3724], ["O", 0.8611, 0.5725, 0.6799], ["Ta", 0.3603, 0.931, 0.7326], ["O", 0.27, 0.4213, 0.9076], ["O", 0.8922, 0.1681, 0.3362], ["O", 0.4625, 0.3007, 0.781], ["O", 0.0514, 0.9217, 0.3129], ["Ta", 0.5217, 0.1565, 0.4442], ["O", 0.0111, 0.3841, 0.6689], ["O", 0.851, 0.9789, 0.4163], ["Al", 0.7937, 0.3095, 0.8988], ["O", 0.851, 0.9385, 0.9482], ["O", 0.1834, 0.3567, 0.4338], ["Al", 0.5017, 0.5717, 0.522], ["O", 0.9502, 0.7459, 0.4249], ["O", 0.4941, 0.1172, 0.0771], ["O", 0.6203, 0.5897, 0.6261], ["Ta", 0.3461, 0.452, 0.7692], ["O", 0.2848, 0.1762, 0.9592], ["O", 0.6077, 0.0791, 0.561], ["Ta", 0.8656, 0.8551, 0.5117], ["O", 0.5059, 0.0599, 0.3174]]}, "run_times": ["r²SCAN and HSE06 on the channel in our DFT code, 2 runs (3 to 12 atoms): 17 to 235 s each on 16 vCPUs (AMD EPYC, Intel Xeon).", "melt and quench of the film with PET-MAD, 16 runs (163 atoms): 2,739 to 3,248 s each on 4 vCPUs (AMD EPYC).", "relaxation of the sheet on the film with PET-MAD and D3, 16 runs (199 atoms): 315 to 907 s each on 4 vCPUs (AMD EPYC, Intel Xeon).", "r²SCAN+rVV10 relaxation of the stack in our DFT code, 16 runs (199 atoms): 102 to 354 s each on 16 vCPUs (AMD EPYC, Intel Xeon).", "melt, quench and vibrations of the glass with PET-MAD, on its energy's gradient, 6 runs (112 atoms): 3,404 to 3,529 s each on 4 vCPUs (AMD EPYC).", "r²SCAN relaxation of the glass in our DFT code, 6 runs (112 atoms): 133 to 341 s each on 16 vCPUs (AMD EPYC, Intel Xeon).", "levels of the glass in our DFT code, once with HSE06 and twice with dielectric-dependent PBE0, 6 runs (112 atoms): 190 to 817 s each on 16 vCPUs (AMD EPYC, Intel Xeon)."]}